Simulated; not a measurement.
{"formula": "Ni4Cu3Sn", "space_group": "Pmma", "property": "optical response and colour of a metal", "method": {"name": "r²SCAN", "program": "dft", "known_error": "In our tests on 21 metals, its reflectance near 633 nm missed the measured one by 4 percentage points in the median, but by 19 to 28 in copper, TiN and AuAl₂, and in an earlier test by 38 in VN."}, "notes": ["The spectrum is that of independent particles, without local fields or spin–orbit coupling. The free electrons' damping isn't calculated, but taken as 0.1 eV. The transitions between bands are smeared by 0.1 eV, and their lifetimes, which would smooth peaks and dips, are left out.", "A reflectance is a flat surface's at normal incidence, and the colour is that of its mirror reflection in daylight. They and ε are means over polarisations. The film is free-standing and has that mean ε, and the sunlight is AM1.5G. The sphere is far smaller than the wavelength, and a value for a range is a mean over photon energy.", "r²SCAN puts the filled d bands of Cu too high, so any transitions from them begin too low, in a true metal by some tenths of an eV.", "The lowest plasmon is taken as the first energy at which ε₁ rises through zero with an ε₂ under 2, or under 5 if that zero is sharp. The strongest peak of energy loss can lie far higher. Over 8 eV ε₁ often grazes zero, so the plasmon can be many eV wide, and another zero could have counted. Its energy hasn't been tested against measurement."], "structure": {"cell": {"a": 8.298, "b": 5.334, "c": 4.303}, "sites": [["Ni", "4g", 0, 0.2364, 0], ["Ni", "4k", 0.25, 0.2363, 0.368], ["Cu", "2c", 0, 0, 0.5], ["Cu", "2e", 0.25, 0, 0.87], ["Cu", "2f", 0.25, 0.5, 0.8987], ["Sn", "2d", 0, 0.5, 0.5]], "relaxed_in": "r²SCAN", "starting_structure": "a calculated one from the Alexandria database"}, "values": {"unscreened_plasma_energy_of_free_electrons_eV": 4.32, "least_unscreened_plasma_energy_over_polarisations_eV": 4.08, "polarisation_of_plasmon_and_onset": "none, as they are those of the mean ε", "lowest_plasmon_eV": 13.92, "interband_onset_eV": null, "reflectance_percent": {"450 nm": 51, "550 nm": 57, "633 nm": 62, "650 nm": 63}, "permittivity_at_633_nm": {"ε1": -7.8, "ε2": 17}, "interband_ε2": {"0.5 eV": 65, "0.75 eV": 54, "1 eV": 40, "1.25 eV": 32, "1.5 eV": 26, "2 eV": 16, "3 eV": 9.8, "5 eV": 8.6}, "plasmonic_quality_−ε1/ε2_at_633_nm": 0.47, "colour_CIELAB": {"L*": 80, "a*": 1, "b*": 6, "C*": 7}, "sunlight_absorbed_by_an_opaque_piece_percent": 36, "daylight_through_a_10_nm_film_percent": 29, "width_of_hyperbolic_range_eV": 0.0, "absorption_of_a_small_sphere_in_water_um2_per_um3": {"400 to 700 nm": 21, "700 to 1350 nm": 4.6}, "mean_interband_ε2_from_800_to_2500_nm": 42}, "ground_state": {"method": "r²SCAN", "program": "dft", "energy_above_hull_meV_per_atom": 58, "magnetic_order": "none"}, "notes_on_the_results": {"notes": ["The free electrons' plasma energy is 4.32 eV (4.4 along a, 4.1 along b and 4.4 along c). The mean ε₁ first rises through zero at 4.03 eV, but with an ε₂ of 7.0 that is too damped to count as a plasmon. The lowest zero that is sharp, or has little loss, is the plasmon at 13.92 eV.", "Up to 8 eV, the mean ε₂ of the transitions between bands has a local peak of 8.8 at 5.1 eV. It is already over 1 at 0.3 eV, the lowest energy that is looked at, so no onset is given. A clear window, in which it stays under 1 just above the plasmon, is looked for only where the plasmon lies under 5 eV.", "The absorption of a small sphere of it in water has no strong, clear peak between 0.5 and 5 eV, but rises to 46 μm² per μm³ by 5 eV. The sphere's plasmon needs ε₁ near −3.5 and a small ε₂.", "From 5.18 eV to 5.57 eV, ε₁ is negative for one polarisation and positive for another, and that is the widest of several such stretches. But to count as hyperbolic it has to be larger in size than ε₂ in both, and no such range is 0.05 eV wide. Within that stretch it comes nearest at 5.32 eV, where ε is 0.95 + 8.0i along a, −0.83 + 8.6i along b and 0.07 + 7.9i along c."]}, "run_times": {"this_property": ["r²SCAN single point with independent-particle optics (16 atoms, 320 k-points, 160-point k-mesh for the optics, 248 bands, k·p interpolation between the k-points): 4.4 min on 4 vCPUs (Intel Xeon)."]}}